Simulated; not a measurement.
{"material": "amorphous Zr₆₁Ti₂₀La₁₂Hf₇ oxide", "family": "amorphous high-κ oxides", "design": {"base": "Zr", "second": "La", "second_percent": 12, "third": "Hf", "third_percent": 7, "fourth": "Ti", "fourth_percent": 20, "nitrogen": 0}, "nominal_atomic_percent": {"Hf": 2.38, "La": 4.08, "O": 65.99, "Ti": 6.8, "Zr": 20.75}, "method": "One cell of this glass, which learned potentials quenched from the melt and DFT then relaxed. One cell's values scatter about the glass's. Springs kept the hot anions from pairing. So fast a quench leaves more disorder than a real glass has, and the composition may really crystallise or unmix. VASP then calculated the cells in r²SCAN+rVV10 at one k-point, without spin. A cell counts as relaxed if no force is over 0.15 eV/Å. A learned potential proposes how the ions follow a strain or a field, and directions in which it slides are pinned. That can leave one cell's modulus a fifth too high. The moduli are Voigt's averages, an upper bound. Neighbours are counted within 1.32 times the cation's usual distance to its three nearest anions, and their means are over the cations. The mean bond length averages each kind of bond's median. The formation energy is from the elements' crystals and molecules, whose runs had their own cutoff and k-meshes, with no correction. The electrons' responses are plain r²SCAN's. The spectrum is of independent electrons on a finer mesh, with the empty bands raised by HSE06's shift. Tauc's line is fitted where α is 30,000 to 200,000 per cm, and no gap is given where it ends well below the cells' lowest transitions. The index is at 633 nm, from ε∞ in a finite field, with that spectrum's dispersion.", "check_against_measurements": {"summary": "Against measurements on dense films and bulk glasses of oxides and oxynitrides, this method's mean error, and its root-mean-square error in a change, were: density 1% low and 5% (45 cases); Young's modulus 18% low and 21% (29 cases); index 1% high and 3% (34 cases); dielectric constant κ 3% low and 37% (76 cases); Tauc gap 13% low and 23% (31 cases, and 1 with no value). Over amorphous materials of all sorts, they were 1% high and 2% for 50 bond lengths, and 1% high and 13% for 53 coordination numbers. No formation energy or thermal conductivity was compared.", "properties": {"density": {"bar": "met", "least_change_taken_as_resolved": "12%"}, "Young's modulus": {"bar": "missed, with an error in a change of 21% (23% among films), against a bar of 11% and 64% for predicting no change", "least_change_taken_as_resolved": "26%"}, "refractive index": {"bar": "missed, with an error in a change of 4.1% among films, against a bar of 3.5% and 19% for predicting no change", "least_change_taken_as_resolved": "7%"}, "dielectric constant κ": {"bar": "missed, with an error in a change of 37% (45% among films), against a bar of 15% and 90% for predicting no change", "least_change_taken_as_resolved": "57%"}, "Tauc gap": {"bar": "missed, with an error in a change of 23%, against a bar of 9% and 39% for predicting no change", "least_change_taken_as_resolved": "26%"}, "mean bond length": {"bar": "missed, with an error in a change of 2.7% among films, against a bar of 2% and 22% for predicting no change", "least_change_taken_as_resolved": "4%"}, "mean coordination number": {"bar": "missed, with an error in a change of 13% (15% among films), against a bar of 10% and 69% for predicting no change", "least_change_taken_as_resolved": "17%"}}}, "known_limit": "In the comparison with measurements, five of nine films with much La or Zr had a calculated κ of 1.6 to 1.8 times the measured one, though two of LaLuO₃ had a third too little. So a rise in κ that comes from adding either may not be real.", "atoms_in_the_cell": {"Hf": 2, "La": 4, "O": 66, "Ti": 7, "Zr": 21}, "density_g_per_cm3": 5.531, "youngs_modulus_gpa": 130.463, "mean_coordination": 6.382, "mean_bond_length_angstrom": 2.146, "formation_energy_ev_per_atom": -3.606, "bulk_modulus_gpa": 121.516, "shear_modulus_gpa": 49.378, "failures": [], "structure_from_the_learned_potential": {"cubic_cell_side_angstrom": 10.841, "positions_angstrom": {"Hf": [[0.465, 6.181, 4.983], [6.199, 4.851, 4.366]], "La": [[0.338, 1.002, 2.39], [8.082, 2.484, 8.07], [2.913, 3.2, 4.735], [4.314, 2.576, 1.288]], "O": [[8.673, 9.025, 10.061], [2.708, 1.419, 3.002], [2.223, 6.697, 3.873], [5.625, 2.057, 7.625], [5.283, 6.711, 1.199], [7.193, 6.665, 3.735], [2.43, 1.002, 9.693], [3.307, 5.452, 6.36], [2.829, 9.54, 4.53], [8.96, 7.629, 1.54], [9.368, 7.085, 8.449], [0.636, 10.811, 4.992], [8.158, 8.921, 4.225], [0.337, 5.799, 6.982], [0.862, 4.228, 5.072], [2.175, 4.398, 2.586], [3.852, 0.929, 5.365], [3.855, 3.525, 8.84], [9.31, 4.369, 7.846], [5.941, 8.682, 10.097], [4.763, 4.205, 3.028], [9.298, 6.514, 5.274], [7.696, 1.728, 2.48], [1.834, 2.0, 6.689], [3.717, 4.852, 0.424], [5.339, 0.873, 2.759], [10.387, 5.958, 3.054], [6.287, 9.1, 1.922], [10.728, 8.415, 3.869], [8.501, 1.988, 10.602], [0.824, 5.739, 0.099], [4.574, 6.135, 8.963], [3.594, 9.778, 2.173], [6.133, 5.927, 6.153], [8.412, 0.203, 8.656], [1.096, 9.757, 1.473], [7.618, 4.126, 3.156], [10.391, 2.065, 8.343], [4.496, 8.125, 6.546], [9.982, 3.031, 2.723], [5.052, 1.308, 10.291], [5.68, 9.887, 4.602], [6.346, 9.878, 7.542], [5.027, 3.617, 5.568], [6.319, 3.833, 0.483], [1.311, 3.966, 8.841], [1.384, 9.768, 8.022], [0.282, 8.219, 9.967], [3.972, 10.75, 7.752], [6.766, 4.722, 8.466], [2.212, 7.039, 8.683], [0.929, 2.754, 0.823], [9.27, 0.337, 3.821], [9.8, 2.455, 5.868], [7.183, 1.206, 5.19], [7.594, 6.686, 10.513], [2.819, 7.5, 1.477], [10.749, 0.383, 10.574], [8.248, 10.333, 1.211], [9.356, 4.793, 0.574], [7.719, 4.06, 5.676], [4.687, 6.771, 4.172], [3.418, 9.194, 10.07], [1.572, 7.74, 6.008], [9.808, 9.275, 6.704], [7.438, 7.768, 6.79]], "Ti": [[3.916, 0.092, 3.599], [4.16, 1.622, 8.867], [3.307, 7.05, 5.587], [9.96, 9.791, 4.9], [8.909, 0.216, 10.437], [8.937, 7.221, 3.465], [7.53, 8.52, 0.626]], "Zr": [[0.318, 4.531, 1.76], [8.088, 3.336, 1.312], [5.032, 4.503, 7.394], [8.567, 2.598, 4.368], [3.628, 5.815, 2.37], [5.902, 5.579, 10.406], [1.898, 8.634, 2.954], [0.852, 2.203, 9.753], [5.652, 0.504, 6.257], [7.209, 10.726, 3.104], [8.176, 5.752, 6.934], [0.575, 7.694, 7.829], [6.28, 7.964, 5.117], [8.3, 9.081, 8.036], [2.095, 0.055, 6.412], [4.697, 8.91, 8.439], [2.559, 5.351, 9.637], [9.716, 6.697, 10.54], [0.218, 3.615, 7.002], [4.531, 8.583, 0.877], [1.45, 9.788, 10.196]]}}, "structure_relaxed_by_dft": {"cubic_cell_side_angstrom": 10.82, "positions_angstrom": {"Hf": [[0.459, 6.17, 4.969], [6.185, 4.839, 4.349]], "La": [[0.327, 0.995, 2.392], [8.068, 2.456, 7.979], [2.916, 3.196, 4.709], [4.237, 2.581, 1.271]], "O": [[8.689, 8.992, 10.059], [2.694, 1.412, 2.988], [2.217, 6.684, 3.861], [5.609, 2.045, 7.598], [5.282, 6.71, 1.197], [7.172, 6.653, 3.716], [2.449, 1.006, 9.699], [3.293, 5.436, 6.352], [2.834, 9.521, 4.541], [8.941, 7.616, 1.548], [9.346, 7.075, 8.434], [0.633, 10.775, 4.966], [8.132, 8.898, 4.236], [0.314, 5.797, 6.965], [0.857, 4.22, 5.055], [2.192, 4.385, 2.574], [3.838, 0.943, 5.349], [3.872, 3.529, 8.848], [9.3, 4.356, 7.865], [5.951, 8.679, 10.078], [4.761, 4.192, 3.012], [9.265, 6.476, 5.252], [7.69, 1.731, 2.472], [1.831, 1.993, 6.691], [3.721, 4.868, 0.411], [5.326, 0.891, 2.733], [10.376, 5.953, 3.042], [6.275, 9.094, 1.919], [10.695, 8.385, 3.869], [8.522, 2.003, 10.581], [0.84, 5.724, 0.087], [4.576, 6.185, 8.932], [3.574, 9.764, 2.176], [6.122, 5.914, 6.137], [8.359, 0.194, 8.651], [1.088, 9.741, 1.478], [7.619, 4.122, 3.16], [10.373, 2.042, 8.32], [4.489, 8.104, 6.512], [9.974, 3.03, 2.722], [5.065, 1.303, 10.272], [5.646, 9.873, 4.574], [6.318, 9.833, 7.524], [5.02, 3.608, 5.553], [6.296, 3.817, 0.486], [1.321, 3.956, 8.813], [1.372, 9.757, 8.01], [0.295, 8.19, 9.943], [3.957, 10.708, 7.729], [6.749, 4.717, 8.456], [2.216, 7.041, 8.632], [0.968, 2.743, 0.827], [9.243, 0.332, 3.816], [9.777, 2.445, 5.869], [7.168, 1.2, 5.2], [7.57, 6.678, 10.502], [2.809, 7.498, 1.482], [10.735, 0.381, 10.549], [8.222, 10.325, 1.206], [9.348, 4.794, 0.586], [7.694, 4.038, 5.684], [4.678, 6.739, 4.158], [3.419, 9.168, 10.052], [1.56, 7.719, 5.989], [9.775, 9.25, 6.699], [7.418, 7.739, 6.789]], "Ti": [[3.924, 0.096, 3.59], [4.171, 1.614, 8.85], [3.29, 7.035, 5.574], [9.927, 9.77, 4.896], [8.891, 0.231, 10.423], [8.919, 7.207, 3.446], [7.502, 8.505, 0.608]], "Zr": [[0.327, 4.51, 1.758], [8.064, 3.336, 1.303], [5.025, 4.502, 7.37], [8.541, 2.588, 4.366], [3.633, 5.818, 2.369], [5.887, 5.555, 10.372], [1.884, 8.626, 2.965], [0.854, 2.195, 9.727], [5.623, 0.476, 6.248], [7.192, 10.708, 3.092], [8.175, 5.736, 6.93], [0.551, 7.697, 7.814], [6.267, 7.945, 5.108], [8.265, 9.054, 8.04], [2.097, 0.05, 6.396], [4.676, 8.833, 8.43], [2.544, 5.363, 9.612], [9.692, 6.694, 10.526], [0.223, 3.615, 6.991], [4.523, 8.576, 0.887], [1.451, 9.77, 10.182]]}}, "run_times": ["melt and quench on the learned potential PET-MAD-S 1.6 (with VASP's single points, to correct its pressure), 6 runs (97 to 103 atoms): 7,205 to 9,702 s each on 4 vCPUs (AMD EPYC).", "r²SCAN+rVV10 relaxation in VASP, 6 runs (97 to 103 atoms): 512 to 2,250 s each on 16 vCPUs (AMD EPYC, Intel Xeon).", "r²SCAN response to a field in VASP, 4 runs (97 to 103 atoms): 1,470 to 3,840 s each on 16 vCPUs (AMD EPYC, Intel Xeon).", "r²SCAN+rVV10 force constants in VASP, 4 runs (97 to 103 atoms): 622 to 1,397 s each on 16 vCPUs (AMD EPYC, Intel Xeon).", "r²SCAN+rVV10 elastic constants in VASP, 6 runs (97 to 103 atoms): 1,096 to 3,556 s each on 16 vCPUs (AMD EPYC, Intel Xeon).", "HSE06 levels in VASP, 4 runs (97 to 103 atoms): 227 to 364 s each on 16 vCPUs (AMD EPYC, Intel Xeon).", "r²SCAN optical spectrum in VASP, 4 runs (97 to 103 atoms): 775 to 1,597 s each on 16 vCPUs (AMD EPYC, Intel Xeon)."]}